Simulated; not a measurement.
{"formula": "Pd12PtSn3", "space_group": "P4/mmm", "property": "Mössbauer parameters", "of": {"nucleus": "119Sn"}, "method": {"name": "r²SCAN", "program": "dft", "known_error": "In our tests its isomer shifts missed 27 measured ones by 0.12 mm/s on average, and its splittings were typically a quarter off, and too large for tin(II)."}, "notes": ["The parameters are for atoms at rest. Velocities are for the γ ray of 23.87 keV. The splitting has the sign of eQVzz, for the excited level's tabulated quadrupole moment Q of −132 mb (Stone, IAEA, INDC(NDS)-0833, 2021). A site's number counts its element's sites in the structure's order.", "The isomer shift is against CaSnO₃ or SnO₂, from the density at the nucleus by a straight line that is fitted to the measured shifts of 27 sites. How well it ranks similar crystals hasn't been tested.", "Spin–orbit coupling is left out, which can move the gradients at and beside Pt and Sn. In our tests it moved some heavy elements' by next to nothing, and Bi's in Bi₂Se₃ by over half."], "values": {"sites": {"Sn1": {"isomer_shift_mm_per_s": 1.69, "quadrupole_splitting_mm_per_s": 0.01, "Vzz_1e21_V_per_m2": -0.129, "asymmetry": 0, "Vzz_axis": "along c"}, "Sn2": {"isomer_shift_mm_per_s": 1.56, "quadrupole_splitting_mm_per_s": 0.14, "Vzz_1e21_V_per_m2": -1.68, "asymmetry": 0, "Vzz_axis": "along c"}}, "mean_isomer_shift_mm_per_s": 1.6}, "structure": {"cell": {"a": 3.996, "c": 15.78}, "sites": [["Pd", "1a", 0, 0, 0], ["Pd", "1b", 0, 0, 0.5], ["Pd", "2g", 0, 0, 0.2471], ["Pd", "4i", 0, 0.5, 0.123], ["Pd", "4i", 0, 0.5, 0.3728], ["Pt", "1c", 0.5, 0.5, 0], ["Sn", "1d", 0.5, 0.5, 0.5], ["Sn", "2h", 0.5, 0.5, 0.2456]], "relaxed_in": "r²SCAN", "starting_structure": "a calculated one from the Alexandria database"}, "ground_state": {"method": "r²SCAN", "program": "dft", "energy_above_hull_meV_per_atom": 18, "magnetic_order": "none"}, "notes_on_the_results": {"notes": ["By Löwdin's projections, Sn1's valence shell holds 1.42 s and 2.48 p electrons, of which the p orbital along the axis of Vzz holds 0.83 electrons, and the two across it 0.82 each on average; Sn2's valence shell holds 1.37 s and 2.51 p electrons, of which the p orbital along the axis of Vzz holds 0.85 electrons, and the two across it 0.83 each on average. These counts move charge from anions to cations, so they compare only between sites with like neighbours, and to about 0.03 electron. In our tests an imbalance of under 0.2 electron followed the gradient poorly. In a few test crystals an s electron was worth about +3.6 mm/s of shift, and a p electron −0.4."]}, "run_times": {"this_property": ["r²SCAN single point with electric field gradients (16 atoms, 726 k-points): 26 s on 16 vCPUs (Intel Xeon).", "r²SCAN single point with electric field gradients (16 atoms, 392 k-points): 48 s on 4 vCPUs (Intel Xeon).", "r²SCAN single point (16 atoms, 864 k-points): 47 s on 16 vCPUs (Intel Xeon).", "Together these used 23 vCPU-minutes."]}}